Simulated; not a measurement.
{"formula": "ZrCr2Al4", "space_group": "I4/mmm", "property": "magnetocrystalline anisotropy and orbital moments", "method": {"name": "r²SCAN with spin–orbit coupling, in the projected form, by second variation, summed by tetrahedra", "program": "dft", "known_error": "On 20 ferromagnetic metals in our tests, given their measured structures and orders, it had the measured easy direction for 16 and the anisotropy constant within a factor of two for 10, but another order can reverse its sign. r²SCAN has no unique form for spins that can tilt. On 60 random magnets with small cells, in the DFT code but with smearing, older PAW data and coarser k-meshes, the spin–orbit part in its multicollinear form, which we trust less, differed from the projected form's by a median of 21%, and had the other sign for 6. In the projected form, second variation came within 10% of self-consistent runs for 56 of the 58 of those that had both."}, "notes": ["The anisotropy is for 0 K, and includes the dipolar energy. We haven't tested the orbital moments against measurements.", "The remaining notes are on the crystal's structure and ground state.", "r²SCAN puts the magnetic metals Cr, Fe and Co too low in energy beside many of their compounds, so one that has been made can seem unstable, most of all where that element is among its competing phases.", "r²SCAN can give a metal moments that are too large, or that the real one lacks, and can choose the wrong order."], "structure": {"cell": {"a": 6.594, "c": 5.106}, "sites": [["Zr", "2a", 0, 0, 0], ["Cr", "4d", 0, 0.5, 0.25], ["Al", "8h", 0.3046, 0.3046, 0]], "relaxed_in": "r²SCAN", "starting_structure": "a calculated one from the Alexandria database"}, "values": {"anisotropy_constant_MJ_per_m3": -0.3, "anisotropy_energy_meV_per_magnetic_atom": -0.11, "easy_plane_at_right_angles_to": "c", "direction_is_clear_of_the_k_point_error": true, "orbital_moments_μB": {"spins along c": {"Cr": -0.001}, "spins along a": {"Cr": -0.007}}}, "ground_state": {"method": "r²SCAN", "program": "dft", "energy_above_hull_meV_per_atom": 68, "magnetic_order": "antiferromagnetic"}, "notes_on_the_results": {"notes": ["In the calculated order, spins are opposed in all of the Cr–Cr pairs at 2.55 Å. The real crystal's pattern can be another.", "Spin–orbit coupling is added to the collinear state by second variation. In r²SCAN the spin moments within atomic spheres are Cr ±2.80 μB.", "The spins lie in the plane at right angles to c. Along c they cost 0.105 meV per magnetic atom more, so K = −0.304 MJ/m³, to within about 0.011 from the k-points and how they are summed.", "In meV per magnetic atom, the energy along a less that along c is made of −0.017 from spin–orbit coupling in second variation with smearing, −0.008 from removing the smearing and −0.081 from the dipolar fields between the atoms (without a sample's shape). Half the change in each element's spin–orbit energy is Zr −0.034, Cr +0.018, Al −0.001. That splits what two elements cause together equally between them, and would add up to the first part if second order were exact.", "Orbital moments are means over a site's atoms, projected on orthogonalised (Löwdin) atomic orbitals, in second variation, and positive where parallel to the atom's spin.", "The dipolar part is summed over the spin density of the run without spin–orbit coupling. It leaves out each atom's field on itself, taking an atom to be all the points that lie nearest to it. With touching spheres as the atoms, it would be −0.085 meV per magnetic atom, in place of −0.081.", "In its projected form, r²SCAN sees the spin density only along the direction that is being tested, so a tilt of the spins away from that direction has no exchange field.", "The finest k-mesh has 2,000 points. The directions' energies are summed on it by tetrahedra, which have no smearing but converge more slowly with the k-mesh. The density, the spin and orbital moments and the elements' shares have a Gaussian smearing of 0.1 eV. The PAW data and the cutoff, of 528 eV, are the defaults of the DFT code."]}, "run_times": {"this_property": ["r²SCAN single point (14 atoms, 250 k-points, spin-polarised): 34 s on 4 vCPUs (Intel Xeon).", "NumPy and SciPy, dipolar sum over the spin density: 11 s on 4 vCPUs (Intel Xeon).", "r²SCAN single point with force-theorem magnetic anisotropy, continued from the converged state (14 atoms, 250 k-points, 2,000-point k-mesh for the non-self-consistent bands, spin-polarised): 3.5 min on 4 vCPUs (Intel Xeon).", "Together these used 17 vCPU-minutes."]}}